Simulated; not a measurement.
{"material": "amorphous SiO₂/largely crystalline HfO₂ with an oxide layer of 50% Sm and 50% Ti", "family": "dipole layers between amorphous silica and largely crystalline hafnia", "design": {"dopant": "Ti", "codopant": "Sm", "share": 50}, "added_cations_1e14_per_cm2": {"Sm": 3.63, "Ti": 3.63}, "method": "Learned potentials made this structure. NEP89 quenched the two films, and PET-MAD relaxed them, and then, with every mass set to 25 u, melted the middle of the stack at 5000 K, held it at 3200 K for 4.5 ps, cooled it to 1400 K in 9 ps and then to 100 K, and relaxed it. r²SCAN in our DFT code at 500 eV (PAW, Γ point, dipole correction) then relaxed it for up to 12 steps, towards 0.12 eV/Å. Atoms tagged 0 stayed where the potentials put them, and those tagged 2 moved as one body. The undoped stacks' and crystalline oxides' values were calculated beforehand in our DFT code, with the same PAW files. A threshold shift is the vacuum step of a blank, which is the same stack with a layer of HfO₂, less this stack's. The learned potential is poor for open 4f shells, so it melted Y in place of Sm, and only the DFT relaxation tells the two apart. There Sm is trivalent, with its 4f electrons held in the core, so their levels are left out of the gap.", "check_against_measurements": "This method missed its check: for six elements, differences between mean shifts were 0.32 V off, where 0.25 was allowed and predicting no change gives 0.44. That supports a large change's direction, and not its size. The other quantities are unchecked. No measured shift was compared for Sm. Measured with Ti alone, in other stacks: about +0.25 V for 1 nm of its oxide (Maeng et al., Applied Physics Letters 96, 082905, 2010).", "limits": "There is no silicon channel, gate metal or fixed charge, and the layer was put at the interface by hand. The potentials have no explicit long-range electrostatics. PET-MAD's energies favour large dipoles more than r²SCAN's do, so it probably exaggerates differences between layers. The slab's free faces can set its gap. The melt's height is fixed by an assumed volume for each oxide, which the added thickness mostly repeats.", "note": "This is one small glass. Its step scatters from glass to glass by 0.6 to 1.2 V, depending on the layer, so only the mean of many is a prediction. A state's shares are as our DFT code divides it among the atoms, and another division would give other shares.", "caution": "Some of these results are doubtful; see the notes after them.", "zero_of_the_shifts": "The blank only adds HfO₂ to HfO₂, which should shift nothing, yet its vacuum step lies 0.26 ± 0.05 V from that of the stack with no layer, for an unknown cause. So the zero of these shifts is unsure by about that much, and those from the blank were mostly more negative than the measured ones. This layer's mean shift is negative from the blank and positive from the stack with no layer, so the calculation doesn't show which way it moves a threshold.", "threshold_shift_of_all_cells_V": {"mean": -0.202, "standard_error": 0.065, "cells": 126, "mean_from_the_stack_with_no_layer": 0.062}, "r2SCAN": {"vacuum_step_hafnia_less_silica_eV": -0.842, "slab_gap_eV": 3.202, "highest_filled_state_shares": {"Si": 0.0, "O": 0.95, "Hf": 0.04, "Ti": 0.0, "Sm": 0.01}, "lowest_empty_state_shares": {"Si": 0.01, "O": 0.22, "Hf": 0.02, "Ti": 0.74, "Sm": 0.01}, "threshold_shift_V": -0.937, "largest_force_left_eV_per_angstrom": 0.052, "dopants": {"Sm": {"effective_coordination_number": 5.57, "oxygen_bond_angstrom": 2.343, "share_of_its_oxygens_on_Si": 0.53, "share_of_its_oxygens_on_Hf": 0.47}, "Ti": {"effective_coordination_number": 4.3, "oxygen_bond_angstrom": 1.858, "share_of_its_oxygens_on_Si": 0.5, "share_of_its_oxygens_on_Hf": 0.38}}, "Si_O_Si_bridges": 42, "oxygens_on_one_Si": 12, "O_O_bonds": 0}, "structure_from_the_learned_potentials": {"cell_angstrom": [10.5, 10.5, 29.0], "elements": "Si O O Si O O O O O O O O O O Si O O O O Si O Si O Si O O O Si O O Si O Si Si O O O O O Si O O Si Si Si Si Si O O O O O O Si Si O O O Si Si Si Si O O O O O O Si Si O O O O O Hf O O Hf Hf O O O Hf Hf O Hf O Hf O O Hf O O O O O O O O O O Hf Hf O Hf O Hf Hf Hf O O Hf O O O O O O O O Hf O O O O O O Hf O O Hf O Hf Hf O Hf O Hf Hf Hf O O O O O O O O O Ti Ti Ti O Sm Sm O O Sm O Ti Sm O O O O", "tags": "0110000011001011011111110101001001100110111010111110011011000011000001101222211212122212221112222212212111211111211122111211212112221111222121221111111111111111111111", "positions_angstrom": [[5.218, 5.362, 8.029], [1.273, 5.846, 11.393], [8.355, 3.7, 9.423], [4.324, 3.213, 6.14], [1.137, 1.319, 5.955], [6.629, 0.207, 6.158], [0.399, 10.289, 8.11], [4.559, 6.758, 7.47], [3.232, 3.544, 9.96], [2.394, 4.642, 13.549], [2.836, 3.386, 5.498], [2.194, 7.564, 6.686], [0.664, 8.053, 10.038], [7.838, 1.337, 8.275], [1.727, 3.152, 9.424], [9.412, 6.054, 10.133], [4.456, 1.588, 6.268], [9.059, 9.5, 9.75], [6.052, 7.401, 11.135], [8.365, 10.315, 10.985], [5.329, 5.422, 9.673], [4.132, 10.104, 9.432], [3.679, 1.07, 9.989], [6.04, 5.174, 14.021], [0.028, 6.51, 5.537], [1.856, 7.238, 13.492], [10.154, 7.907, 7.691], [0.061, 6.846, 10.966], [5.563, 3.87, 5.264], [4.366, 4.037, 7.562], [1.44, 1.235, 11.856], [4.326, 9.26, 6.317], [7.028, 4.199, 5.965], [9.547, 4.768, 9.138], [9.959, 7.35, 12.394], [3.38, 8.829, 8.682], [7.637, 2.713, 6.174], [4.36, 9.392, 10.887], [4.74, 2.69, 11.955], [1.472, 2.885, 6.234], [3.788, 6.227, 11.808], [7.505, 5.25, 14.771], [5.665, 8.851, 11.7], [0.607, 7.782, 6.367], [2.387, 5.899, 12.57], [0.201, 0.11, 6.488], [0.183, 7.593, 13.836], [6.119, 5.166, 12.379], [9.13, 10.091, 12.376], [5.066, 6.306, 14.644], [5.089, 8.85, 13.208], [1.792, 2.91, 7.826], [9.182, 0.542, 6.177], [5.3, 5.979, 11.22], [7.54, 2.295, 9.548], [9.522, 5.233, 7.587], [5.927, 2.579, 9.686], [1.256, 1.97, 10.433], [10.381, 8.952, 8.923], [7.81, 1.194, 6.673], [5.103, 0.162, 6.71], [3.623, 8.076, 7.256], [0.514, 4.207, 9.504], [8.19, 1.419, 10.744], [5.194, 0.178, 8.318], [0.514, 9.245, 5.653], [6.644, 5.122, 7.26], [0.252, 3.848, 5.761], [9.777, 5.136, 6.0], [4.437, 2.488, 10.381], [0.175, 1.799, 12.79], [8.309, 4.967, 5.278], [6.892, 9.912, 16.196], [5.458, 8.468, 21.912], [5.459, 5.749, 21.727], [1.961, 7.004, 23.309], [1.96, 5.75, 21.727], [5.468, 1.11, 14.24], [8.884, 6.078, 19.513], [5.456, 1.748, 23.301], [7.303, 9.811, 19.991], [3.706, 0.455, 23.665], [0.066, 7.2, 19.996], [7.207, 9.586, 22.198], [0.208, 4.341, 22.215], [1.955, 3.223, 21.919], [2.387, 0.78, 16.243], [7.204, 2.896, 23.735], [8.955, 1.748, 23.303], [8.957, 3.227, 21.922], [9.112, 10.042, 18.099], [7.242, 3.393, 18.187], [3.115, 2.49, 15.352], [7.207, 8.15, 23.731], [1.951, 0.5, 21.714], [8.962, 5.755, 21.733], [8.954, 0.501, 21.714], [1.96, 8.47, 21.911], [0.264, 9.929, 20.089], [0.205, 2.895, 23.736], [5.456, 0.498, 21.713], [3.691, 4.662, 20.157], [3.707, 4.338, 22.208], [2.08, 0.872, 19.588], [0.146, 4.704, 19.744], [5.394, 5.744, 19.638], [3.709, 8.152, 23.73], [1.999, 5.883, 19.561], [9.051, 0.94, 19.585], [0.472, 3.418, 18.059], [7.249, 4.601, 20.031], [0.357, 1.937, 19.826], [5.458, 7.002, 23.31], [5.513, 4.658, 17.909], [7.015, 7.12, 19.307], [3.621, 9.77, 20.096], [7.204, 0.454, 23.67], [3.711, 5.707, 23.682], [9.168, 7.491, 17.909], [5.222, 3.848, 14.529], [1.819, 1.966, 17.781], [3.708, 9.587, 22.194], [6.652, 2.306, 16.629], [2.178, 4.772, 17.897], [7.209, 5.707, 23.688], [2.015, 9.964, 17.97], [8.959, 8.473, 21.92], [0.812, 0.962, 15.185], [0.22, 8.618, 18.588], [5.458, 3.222, 21.916], [0.216, 5.708, 23.691], [1.954, 1.748, 23.302], [7.186, 7.404, 16.371], [5.422, 0.499, 19.643], [7.434, 8.804, 18.075], [8.484, 5.066, 17.659], [0.209, 9.589, 22.196], [0.203, 0.454, 23.671], [8.961, 7.005, 23.316], [3.557, 8.494, 18.344], [7.207, 4.341, 22.213], [2.709, 1.46, 12.925], [3.705, 2.896, 23.731], [0.212, 8.151, 23.729], [9.075, 2.518, 18.216], [9.934, 6.771, 15.01], [3.407, 9.745, 15.38], [1.794, 7.437, 18.177], [3.909, 1.698, 19.382], [6.852, 9.816, 11.267], [6.923, 1.026, 15.427], [9.968, 0.315, 13.811], [8.451, 6.18, 16.069], [0.366, 9.141, 14.246], [2.838, 9.449, 13.224], [3.977, 5.042, 16.399], [1.429, 10.147, 11.772], [5.379, 9.513, 18.164], [5.324, 8.372, 15.421], [7.001, 1.814, 19.469], [4.326, 2.386, 13.731], [1.068, 3.122, 14.454], [0.158, 3.822, 16.17], [4.226, 7.209, 16.948], [8.589, 1.067, 14.652], [3.848, 7.089, 19.7]]}, "structure_after_r2SCAN": {"cell_angstrom": [10.5, 10.5, 29.0], "elements": "Si O O Si O O O O O O O O O O Si O O O O Si O Si O Si O O O Si O O Si O Si Si O O O O O Si O O Si Si Si Si Si O O O O O O Si Si O O O Si Si Si Si O O O O O O Si Si O O O O O Hf O O Hf Hf O O O Hf Hf O Hf O Hf O O Hf O O O O O O O O O O Hf Hf O Hf O Hf Hf Hf O O Hf O O O O O O O O Hf O O O O O O Hf O O Hf O Hf Hf O Hf O Hf Hf Hf O O O O O O O O O Ti Ti Ti O Sm Sm O O Sm O Ti Sm O O O O", "tags": "0110000011001011011111110101001001100110111010111110011011000011000001101222211212122212221112222212212111211111211122111211212112221111222121221111111111111111111111", "positions_angstrom": [[5.218, 5.362, 8.029], [1.368, 5.845, 11.386], [8.364, 3.726, 9.407], [4.324, 3.213, 6.14], [1.137, 1.319, 5.955], [6.629, 0.207, 6.158], [0.399, 10.289, 8.11], [4.559, 6.758, 7.47], [3.238, 3.581, 9.933], [2.639, 4.775, 13.557], [2.836, 3.386, 5.498], [2.194, 7.564, 6.686], [0.71, 8.029, 9.986], [7.838, 1.337, 8.275], [1.738, 3.195, 9.397], [9.446, 6.057, 10.149], [4.456, 1.588, 6.268], [9.09, 9.513, 9.747], [6.15, 7.432, 10.927], [8.386, 10.363, 10.948], [5.351, 5.383, 9.64], [4.112, 10.125, 9.402], [3.678, 1.101, 9.943], [6.272, 5.123, 13.845], [0.028, 6.51, 5.537], [1.968, 7.319, 13.389], [10.154, 7.907, 7.691], [0.138, 6.833, 10.937], [5.563, 3.87, 5.264], [4.366, 4.037, 7.562], [1.461, 1.212, 11.717], [4.326, 9.26, 6.317], [7.028, 4.199, 5.965], [9.56, 4.787, 9.137], [10.044, 7.372, 12.345], [3.38, 8.829, 8.682], [7.637, 2.713, 6.174], [4.374, 9.412, 10.846], [4.81, 2.734, 11.844], [1.472, 2.885, 6.234], [3.914, 6.314, 11.736], [7.743, 5.187, 14.555], [5.754, 8.86, 11.533], [0.607, 7.782, 6.367], [2.532, 5.978, 12.518], [0.201, 0.11, 6.488], [0.307, 7.64, 13.756], [6.301, 5.175, 12.203], [9.063, 10.075, 12.368], [5.286, 6.241, 14.442], [5.264, 8.814, 13.047], [1.792, 2.91, 7.826], [9.182, 0.542, 6.177], [5.412, 6.013, 11.137], [7.558, 2.32, 9.528], [9.522, 5.233, 7.587], [5.942, 2.592, 9.594], [1.249, 1.98, 10.324], [10.381, 8.952, 8.923], [7.81, 1.194, 6.673], [5.103, 0.162, 6.71], [3.623, 8.076, 7.256], [0.542, 4.262, 9.489], [8.24, 1.474, 10.731], [5.194, 0.178, 8.318], [0.514, 9.245, 5.653], [6.644, 5.122, 7.26], [0.252, 3.848, 5.761], [9.777, 5.136, 6.0], [4.456, 2.52, 10.294], [0.174, 1.755, 12.617], [8.309, 4.967, 5.278], [7.173, 9.898, 15.906], [5.589, 8.492, 21.583], [5.59, 5.773, 21.399], [2.093, 7.028, 22.981], [2.092, 5.774, 21.399], [5.543, 1.033, 14.05], [9.015, 6.101, 19.254], [5.587, 1.772, 22.972], [7.439, 9.827, 19.651], [3.838, 0.479, 23.337], [0.218, 7.228, 19.703], [7.338, 9.61, 21.869], [0.34, 4.365, 21.887], [2.087, 3.247, 21.59], [2.5, 0.838, 16.028], [7.336, 2.92, 23.406], [9.086, 1.772, 22.975], [9.089, 3.251, 21.594], [9.266, 10.036, 17.796], [7.337, 3.379, 17.968], [3.242, 2.56, 15.146], [7.338, 8.174, 23.403], [2.083, 0.524, 21.386], [9.093, 5.779, 21.405], [9.086, 0.525, 21.386], [2.091, 8.494, 21.583], [0.408, 9.959, 19.776], [0.337, 2.919, 23.408], [5.588, 0.522, 21.385], [3.824, 4.694, 19.817], [3.839, 4.362, 21.879], [2.192, 0.905, 19.294], [0.251, 4.715, 19.51], [5.514, 5.79, 19.309], [3.841, 8.176, 23.402], [2.13, 5.923, 19.261], [9.166, 0.938, 19.281], [0.525, 3.447, 17.837], [7.361, 4.618, 19.739], [0.451, 1.965, 19.542], [5.59, 7.026, 22.982], [5.674, 4.653, 17.622], [7.161, 7.138, 19.029], [3.766, 9.806, 19.766], [7.336, 0.478, 23.342], [3.842, 5.731, 23.354], [9.322, 7.473, 17.625], [5.486, 3.763, 14.32], [1.903, 2.031, 17.523], [3.84, 9.611, 21.865], [6.594, 2.156, 16.54], [2.207, 4.783, 17.636], [7.34, 5.731, 23.359], [2.12, 10.006, 17.689], [9.09, 8.497, 21.591], [0.92, 1.013, 14.986], [0.36, 8.631, 18.289], [5.59, 3.246, 21.588], [0.347, 5.732, 23.362], [2.086, 1.772, 22.974], [7.356, 7.333, 16.153], [5.55, 0.506, 19.3], [7.607, 8.8, 17.788], [8.629, 5.033, 17.46], [0.341, 9.613, 21.867], [0.334, 0.478, 23.342], [9.092, 7.029, 22.987], [3.673, 8.518, 18.038], [7.339, 4.365, 21.884], [2.738, 1.492, 12.752], [3.837, 2.92, 23.403], [0.344, 8.175, 23.401], [9.156, 2.476, 17.898], [10.164, 6.729, 14.91], [3.515, 9.782, 15.244], [1.929, 7.464, 17.868], [4.047, 1.699, 18.986], [6.845, 9.902, 11.054], [7.023, 1.041, 15.235], [10.0, 0.359, 13.734], [8.65, 6.132, 15.901], [0.406, 9.184, 14.168], [2.991, 9.493, 13.036], [4.03, 4.943, 16.083], [1.448, 10.135, 11.581], [5.528, 9.498, 17.802], [5.5, 8.367, 15.247], [7.135, 1.837, 19.276], [4.449, 2.376, 13.603], [1.075, 3.229, 14.207], [0.143, 3.893, 15.957], [4.341, 7.149, 16.732], [8.698, 1.298, 14.53], [3.966, 7.139, 19.418]]}, "notes_on_the_results": {"known_limit": "Where our DFT code holds a lanthanide's 4f shell in the core, it uses pslibrary's PAW files with an added f projector. That projector was set by agreement with VASP, so a repeat in VASP isn't wholly independent. "}, "run_times": ["melt and quench of 2 cells with the learned potential PET-MAD, 64 runs (166 atoms): 2,433 to 7,972 s each on 4 vCPUs (AMD EPYC, Intel Xeon).", "r²SCAN relaxation in our DFT code, 128 runs (166 atoms): 126 to 1,040 s each on 16 vCPUs (AMD EPYC, Intel Xeon).", "HSE06 single point in our DFT code, 4 runs (166 atoms): 474 to 921 s each on 16 vCPUs (AMD EPYC)."]}